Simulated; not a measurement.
{"formula": "BaSnO3", "space_group": "Pm-3m", "property": "the elastic constants, and the bulk, shear and Young's moduli, in HSE06", "method": {"name": "small strains in HSE06, starting from the crystal as relaxed in HSE06", "program": "dft", "run_in": "HSE06", "as_run": ["The DFT code strained the relaxed crystal in HSE06. Its stresses are corrected for a coarse k-mesh by runs of r²SCAN."], "in_general": "The crystal is relaxed in HSE06, with D3 dispersion if its ground state is in HSE06+D3 or has layers, chains or molecules, and strained slightly along each independent direction, in its magnetic order. Each cell's atoms are relaxed on a coarse k-mesh, and r²SCAN's change of stress on a fine one corrects for that, except in magnetic, correlated or nearly gapless insulators. The moduli are Hill's means at 0 K. The DFT code relaxes the crystal and each strained cell's atoms, and gives the stresses. Our own scripts combine them and fit the constants."}, "notes": ["The DFT code strained the relaxed crystal in HSE06. Its stresses are corrected for a coarse k-mesh by runs of r²SCAN."], "values": {"bulk_modulus_in_HSE06_in_GPa": 160, "shear_modulus_in_HSE06_in_GPa": 102, "Young's_modulus_in_HSE06_in_GPa": 253}, "structure": {"cell": {"a": 4.121}, "sites": [["Ba", "1a", 0, 0, 0], ["Sn", "1b", 0.5, 0.5, 0.5], ["O", "3c", 0, 0.5, 0.5]], "relaxed_in": "HSE06", "starting_structure": "a measured one from the Crystallography Open Database"}, "notes_on_the_results": {"notes": ["Elastic constants in GPa (atoms relaxed under strains of about 1%): C₁₁ = 293, C₁₂ = 93.1, C₄₄ = 104.", "A polycrystal, by Hill's mean: bulk modulus 160 GPa, shear modulus 102 GPa, Young's modulus 253 GPa, Poisson's ratio 0.24.", "Held at the hybrid's lattice and not its own, and with its atoms relaxed, r²SCAN gives a bulk modulus of 164 GPa and a shear modulus of 105 GPa."]}, "run_times": {"this_calculation": ["r²SCAN relaxation in a fixed cell for the elastic constants, 3 runs (5 atoms, 256 k-points, 1 step): 11 to 12 s each on 4 vCPUs (Intel Xeon), summing to 35 s.", "HSE06 relaxation in a fixed cell for the elastic constants, 2 runs (5 atoms, 5×5×5 k-mesh, 1 step): 10 to 41 s each on 16 vCPUs (Intel Xeon).", "r²SCAN single point for the elastic constants, 4 runs (5 atoms): from 4 s (5×5×5 k-mesh) to 5 s (256 k-points) on 4 vCPUs (Intel Xeon), summing to 18 s.", "Together these used 17 vCPU-minutes."]}}